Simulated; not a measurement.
{"formula": "BaPdPtGa", "space_group": "R3m", "property": "plasma frequency and Fermi velocity", "method": {"name": "r²SCAN", "program": "The DFT code and BoltzTraP2 26.3.1", "known_error": "In our tests on 28 metals, its plasma frequencies missed the measured ones by 13% in the median and were mostly too high, most of all in the magnets Fe and FeSn, at 1.7 and 2.6 times the measured."}, "notes": ["BoltzTraP2 interpolated the bands from 638 irreducible k-points. The sums over the Fermi surface are at 300 K, without spin–orbit coupling. The plasma frequency is Drude's, unscreened. All electrons are taken to have one mean free path λ, which isn't calculated. Correlations that make electrons heavier are left out."], "structure": {"cell": {"a": 4.406, "c": 16.836}, "sites": [["Ba", "3a", 0, 0, 0], ["Pd", "3a", 0, 0, 0.1961], ["Pt", "3a", 0, 0, 0.8016], ["Ga", "3a", 0, 0, 0.4941]], "relaxed_in": "r²SCAN", "starting_structure": "a calculated one from the Alexandria database"}, "values": {"plasma_frequency_eV": 4.43, "rms_fermi_velocity_1e5_m_per_s": 6.43, "resistivity_times_mean_free_path_1e-16_ohm_m2": 17.4, "lowest_plasma_frequency_eV": 2.22, "highest_plasma_frequency_eV": 5.2, "resistivity_times_mean_free_path_along_best_axis_1e-16_ohm_m2": 13.2, "resistivity_times_mean_free_path_along_worst_axis_1e-16_ohm_m2": 49.2}, "ground_state": {"method": "r²SCAN", "program": "dft", "energy_above_hull_meV_per_atom": 42, "magnetic_order": "none"}, "notes_on_the_results": {"notes": ["The plasma frequency is 5.20 eV in the ab plane and 2.22 along c, with a root mean square of 4.43. On their own k-mesh, these sums have 0.43 states per eV and atom at the Fermi level.", "The resistivity times λ is 13.2 × 10⁻¹⁶ Ω m² in the ab plane and 49.2 along c, with a harmonic mean of 17.4."]}, "run_times": {"this_property": ["r²SCAN single point with band energies, 4 runs (4 atoms, 675 k-points): from 19 s (bands at 98 k-points) to 33 s (bands at 320 k-points) on 4 vCPUs (AMD EPYC), summing to 1.8 min.", "r²SCAN single point with band energies (4 atoms, 675 k-points, bands at 638 k-points): 10 s on 16 vCPUs (AMD EPYC).", "BoltzTraP2, band interpolation and Boltzmann transport, 3 runs (4 atoms, 3 bands): from 8 s (98 irreducible k-points) to 10 s (638 irreducible k-points) on 4 vCPUs (AMD EPYC), summing to 28 s.", "Together these used 12 vCPU-minutes."]}}